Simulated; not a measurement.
{"formula": "AuBiAs2", "space_group": "C2/m", "property": "Mössbauer parameters", "of": {"nucleus": "197Au"}, "method": {"name": "r²SCAN", "program": "dft", "known_error": "Those of linear gold(I) were 11 to 38% too small, and those of square-planar gold(III) up to 1.9 mm/s off, most of all where the measured one is near zero."}, "notes": ["Spin–orbit coupling is left out, which can move the gradients at and beside Au and Bi. In our tests it moved some heavy elements' by next to nothing, and Bi's in Bi₂Se₃ by over half.", "Where the asymmetry is near 1, the signs and Vzz's axis say little."], "values": {"sites": {"Au": {"isomer_shift_mm_per_s": null, "quadrupole_splitting_mm_per_s": -2.2, "Vzz_1e21_V_per_m2": -18.6, "asymmetry": 0.83, "Vzz_axis": "along a (towards a neighbouring As)"}}}, "structure": {"cell": {"a": 11.811, "b": 3.605, "c": 4.837, "beta": 110.63}, "sites": [["Au", "2a", 0, 0, 0], ["Bi", "2d", 0, 0.5, 0.5], ["As", "4i", 0.2334, 0, 0.1545]], "relaxed_in": "r²SCAN", "starting_structure": "a calculated one from the Alexandria database"}, "ground_state": {"method": "r²SCAN", "program": "dft", "energy_above_hull_meV_per_atom": 33, "magnetic_order": "none"}, "notes_on_the_results": {"notes": ["The parameters are for atoms at rest. Velocities are for the γ ray of 77.3 keV. The splitting has the sign of eQVzz, for the ground level's tabulated quadrupole moment Q of +547 mb (Stone, IAEA, INDC(NDS)-0833, 2021).", "At Au the isomer shift comes out as +2.45 mm/s.", "By Löwdin's projections in the DFT code, Au's d orbitals hold 9.62 electrons, and dxy + dx²−y² − (dxz + dyz)/2 − dz² is +0.09, with z along the axis of Vzz. These counts move charge from anions to cations, so they compare only between sites with like neighbours, and to about 0.03 electron. A positive imbalance makes Vzz more positive, but uneven p orbitals, which aren't counted, often outweigh it.", "The isomer shift is against a source in Pt, from the density at the nucleus by a straight line that is fitted to the measured shifts of 12 sites. It misses those by nearly a fifth of their range, so the shift isn't given as a value."]}, "run_times": {"this_property": ["r²SCAN single point with electric field gradients (4 atoms, 10,584 k-points): 1.9 min on 16 vCPUs (Intel Xeon).", "r²SCAN single point with electric field gradients on a coarser k-mesh as a check (4 atoms, 4,608 k-points): 2.6 min on 4 vCPUs (Intel Xeon).", "r²SCAN single point (4 atoms, 2,520 k-points): 20 s on 16 vCPUs (AMD EPYC).", "Together these used 46 vCPU-minutes."]}}